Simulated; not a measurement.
{"subject": "Diffusion of one Fe adatom on bare Ge(100), with buckled dimers (p(2×2))", "series": ["Adatoms on bare Ge(100), with buckled dimers (p(2×2)), in which the adatom changes", "Fe adatoms on bare faces of compounds and semiconductors, in which the substrate changes"], "substrate": "The cell has Ge₅₆H₁₆ and one adatom, in 11.31 × 11.31 Å at 90°, and is 25.2 Å high. The slab was cut from the bulk crystal, with 7 atomic layers and an H-capped back. The lowest 2 layers and their H are held. Its lattice constants are r²SCAN+rVV10's. The p(2×2) buckling stands in for the real face's closely related c(4×2). The clean slab was relaxed in each semilocal method, also from one random shake, after which it distorted by up to 0.13 Å in PBEsol (which lowers the cell by 0.02 eV). Each method keeps its own lowest structure, and the others' began from r²SCAN+rVV10's.", "method": {"r²SCAN+rVV10": "Plane-wave PAW in the DFT code, with a cutoff of 510 eV (the middle of a smooth one), 2 × 2 k-points shifted off Γ, Gaussian smearing of 0.01 eV extrapolated to zero, and a dipole correction. Spin is collinear, with a free moment. Each site and saddle is converged to 0.03 eV/Å on DFT's own forces, and each saddle's DFT curvature along its path is negative or nearly zero, unless a doubt says otherwise. Forces had an SCF tolerance of 1e-6 eV an atom, which is looser than the default. Each energy had the default, and the program's search for lower electronic states.", "rev-vdW-DF2": "Converged in the same way in the same cell, with a cutoff of 510 eV. r²SCAN+rVV10's points didn't give its barriers, so it had a search of its own, from those paths.", "PBEsol": "Converged in the same way in the same cell, with a cutoff of 510 eV. r²SCAN+rVV10's points didn't give its barriers, so it had a search of its own, from those paths.", "HSE06+D3(BJ)": "Single points on r²SCAN+rVV10's structures, at 510 eV, with the search for lower electronic states. D3 has its published weights, under which its coefficients can jump along a path, so the barriers are HSE06's without it. Only each route's highest saddle was repeated.", "search": "The learned potential PET-OMat-S v1.0.0, corrected to this case's 560 r²SCAN+rVV10 points, proposed the structures. From 19 unlike places it found 38 sites and traced 216 paths between sites. Exchange with the surface's atoms isn't covered. Every energy here is DFT's, but which sites a saddle joins, and the stability of each point in other directions, rest on that corrected potential. Routes that stop at a minimum beneath the surface weren't sought.", "left_out": "The energies have no zero-point or thermal part, and no spin–orbit coupling. The cell is neutral, and the surface has no defects but those named."}, "known_errors": ["Against 87 measured barriers on flat faces, mostly of metals, r²SCAN+rVV10's median error is 26% (0.08 eV), more often too high than too low, which misses our mark of 20%. Between cases that share an adatom or a substrate and differ by over 0.1 eV, it has the right order in 169 of 186 pairs, with a mean error of 47% of the mean difference. The measurements have errors too, and those of different laboratories sometimes differ severalfold. Only 9 of them aren't on metals (Ge(001), Si(001), TiO2(110), graphene), and there the median error is 31% (0.09 eV), or 26% in PBEsol.", "Against 26 measured adsorption energies of metal atoms, nearly all on metals, r²SCAN+rVV10's median error is 26% (0.53 eV; always guessing the measured median gives 15%), and it binds too strongly in 21. That misses our mark of 10%.", "A harder search from other starts, begun on another potential, was made for 19 random cases of this sort (4 slower ones, on the less symmetric faces above all, had not ended, and may do worse). It changed 1 of 18 barriers by over 0.03 eV (+0.12 eV), and 3 more had a value in only one of the searches. Rearranged structures are only met by chance, and it met one over 0.1 eV below the usual search's lowest in 4 of those cases. In one its lowest site was 0.1 eV (3%) lower.", "Thicker or wider slabs of this sort weren't tried with an adatom."], "meanings": "An adsorption energy is from the clean slab and the free atom, and is negative where the atom binds. A barrier for hopping is the highest saddle on the lowest route that was found from the adatom's lowest site to a copy of it, less that site's energy. A structure counts as rearranged, and not as a site, if an atom of the slab has left its place, or if the adatom lies over 2 Å below where it would touch the slab from above (by covalent radii).", "doubts": ["Some of these results are doubtful; see the notes after them."], "energies_eV": {"barrier for hopping, in the easiest direction": {"r²SCAN+rVV10": 0.685}, "adsorption energy": {"r²SCAN+rVV10": -3.317, "rev-vdW-DF2": -3.752, "PBEsol": -4.444}, "adsorption energy in the rearranged structure": {"r²SCAN+rVV10": -4.161}}, "not_found": ["rev-vdW-DF2 has no barrier for hopping in the easiest direction, as its search ended with no route whose site and highest saddle it had both matched to converged ones.", "PBEsol has no barrier for hopping in the easiest direction, as its search ended with no route whose site and highest saddle it had both matched to converged ones.", "HSE06 has no barrier for hopping in the easiest direction, as it puts the saddle's structure 0.048 eV below the site's.", "The adsorption energy isn't given in HSE06+D3(BJ), as it repeated only a site of low spin, and puts a saddle of higher spin about as low or lower."], "agreement_between_methods": ["The adsorption energy spans 1.127 eV among these 3 methods, or 29% of their mean size.", "They agree on the sign of each energy that more than one of them gives."], "routes_in_r²SCAN+rVV10": {"barrier for hopping, in the easiest direction": "Routes of this height span the whole plane. On the corrected potential one of them has 15 moves, of 0.1, 0.3, 0.2, 0.1, 1.1, 1.5, 0.1, 3.7, 0.1, 1.5, 1.1, 0.1, 0.2, 0.3 and 0.1 Å, and advances by (5.6, -5.7) Å. A move of under 0.3 Å is the surface's own rearrangement, such as a dimer's flip."}, "sites_and_saddles_in_r²SCAN+rVV10": {"lowest site": {"nearest_neighbours_A": "1 Ge at 2.26, 4 Ge at 2.31", "height_over_the_clean_slab's_outermost_atom_A": -0.92, "most_displaced_atom_of_the_slab": "Ge, by 0.40 Å", "adatom's_Bader_charge_e": 0.13, "adatom's_Hirshfeld_moment_muB": 2.1, "cell's_moment_muB": 2.0, "highest_filled_and_lowest_empty_level_at_the_sampled_k_points_from_the_vacuum_eV": {"r²SCAN+rVV10": [-4.88, -4.34], "HSE06+D3(BJ)": [-5.0, -4.12]}, "atoms_around_the_adatom_A": "Fe 0.00 0.00 0.00; Ge 0.00 0.00 -2.26; Ge -0.59 -2.21 0.30; Ge 0.59 2.21 0.30; Ge 1.75 -1.42 -0.49; Ge -1.75 1.42 -0.49; Ge 2.54 0.46 1.07; Ge -2.54 -0.46 1.07; Ge 1.41 1.40 -3.65; Ge -1.41 -1.40 -3.65"}, "saddle of the hop": {"energy_over_the_lowest_site_eV": 0.685, "nearest_neighbours_A": "1 Ge at 2.35, 1 Ge at 2.43, 1 Ge at 2.75", "height_over_the_clean_slab's_outermost_atom_A": -0.15, "most_displaced_atom_of_the_slab": "Ge, by 0.55 Å", "adatom's_Bader_charge_e": 0.5, "adatom's_Hirshfeld_moment_muB": 3.38, "cell's_moment_muB": 4.0, "highest_filled_and_lowest_empty_level_at_the_sampled_k_points_from_the_vacuum_eV": {"r²SCAN+rVV10": [-4.91, -4.48], "HSE06+D3(BJ)": [-5.0, -4.25]}, "adatom's_rough_share_of_the_motion_along_the_path": 0.92, "atoms_around_the_adatom_A": "Fe 0.00 0.00 0.00; Ge 0.71 -1.28 -1.83; Ge 2.42 -0.09 -0.27; Ge -0.41 -2.72 0.00; Ge -0.81 0.41 -2.85; Ge -2.16 1.92 -1.36; Ge -1.20 3.69 0.20"}, "other site 1": {"energy_over_the_lowest_site_eV": 0.062, "nearest_neighbours_A": "1 Ge at 2.40, 2 Ge at 2.42, 1 Ge at 2.45, 1 Ge at 2.48, 1 Ge at 2.50", "height_over_the_clean_slab's_outermost_atom_A": -0.33, "most_displaced_atom_of_the_slab": "Ge, by 0.94 Å, with its neighbours 1 Fe at 2.48, 1 Ge at 2.51, 1 Ge at 2.62 Å", "adatom's_Bader_charge_e": 0.44, "adatom's_Hirshfeld_moment_muB": 2.88, "cell's_moment_muB": 4.0, "highest_filled_and_lowest_empty_level_at_the_sampled_k_points_from_the_vacuum_eV": {"r²SCAN+rVV10": [-4.94, -4.5]}, "atoms_around_the_adatom_A": "Fe 0.00 0.00 0.00; Ge 1.25 -1.45 -1.44; Ge 0.56 2.33 -0.31; Ge 2.38 0.39 0.26; Ge -0.49 -2.40 0.19; Ge -2.44 -0.28 0.33; Ge -1.49 1.42 -1.43; Ge -0.06 0.04 -2.91"}, "other site 2": {"energy_over_the_lowest_site_eV": 0.217, "nearest_neighbours_A": "1 Ge at 2.23, 1 Ge at 2.25, 1 Ge at 2.32, 1 Ge at 2.45, 1 Ge at 2.52", "height_over_the_clean_slab's_outermost_atom_A": -0.7, "most_displaced_atom_of_the_slab": "Ge, by 1.12 Å, with its neighbours 1 Ge at 2.54, 1 Ge at 2.57, 1 Ge at 2.64, 1 Fe at 2.87 Å", "adatom's_Bader_charge_e": 0.24, "adatom's_Hirshfeld_moment_muB": 2.3, "cell's_moment_muB": 2.0, "highest_filled_and_lowest_empty_level_at_the_sampled_k_points_from_the_vacuum_eV": {"r²SCAN+rVV10": [-4.89, -4.4]}, "atoms_around_the_adatom_A": "Fe 0.00 0.00 0.00; Ge 1.45 -1.17 -1.22; Ge -1.01 -2.00 0.22; Ge 2.14 0.85 0.28; Ge -1.67 1.60 -0.81; Ge -0.29 0.23 -2.49; Ge 0.10 2.60 0.77; Ge -2.76 -0.10 0.77"}, "rearranged structure": {"energy_over_the_lowest_site_eV": -0.844, "place": "beneath the surface", "nearest_neighbours_A": "2 Ge at 2.46, 1 Ge at 2.47, 1 Ge at 2.50, 1 Ge at 2.58, 2 Ge at 2.76, 2 Ge at 2.78", "height_over_the_clean_slab's_outermost_atom_A": -1.95, "most_displaced_atom_of_the_slab": "Ge, by 1.02 Å, with its neighbours 1 Fe at 2.50, 2 Ge at 2.56 Å", "adatom's_Bader_charge_e": 0.39, "adatom's_Hirshfeld_moment_muB": 2.82, "cell's_moment_muB": 4.0, "highest_filled_and_lowest_empty_level_at_the_sampled_k_points_from_the_vacuum_eV": {"r²SCAN+rVV10": [-4.97, -4.69]}, "atoms_around_the_adatom_A": "Fe 0.00 0.00 0.00; Ge -1.52 -1.53 -1.19; Ge 1.53 1.52 -1.19; Ge 1.07 -1.07 1.95; Ge -0.98 0.98 2.08; Ge -0.03 0.03 -2.58; Ge -2.72 0.08 0.43; Ge -0.08 2.72 0.43; Ge 2.75 0.03 0.41; Ge -0.03 -2.75 0.40"}}, "in_the_other_searches": {"rev-vdW-DF2": {"lowest site": {"nearest_neighbours_A": "1 Ge at 2.25, 2 Ge at 2.29, 2 Ge at 2.32", "size_of_the_adatom's_moment_muB": 1.57}}, "PBEsol": {"lowest site": {"nearest_neighbours_A": "1 Ge at 2.23, 2 Ge at 2.28, 1 Ge at 2.29, 1 Ge at 2.30", "size_of_the_adatom's_moment_muB": 1.5}}}, "clean_surface": {"band_edges_on_a_Γ_centred_2x2_mesh_from_the_vacuum_eV": {"r²SCAN+rVV10": [-4.95, -4.65], "HSE06+D3(BJ)": [-5.05, -4.41]}, "the_same_at_the_k_points_of_the_adatom's_runs,_which_can_miss_the_edges": {"r²SCAN+rVV10": [-5.0, -4.58], "HSE06+D3(BJ)": [-5.1, -4.34]}}, "free_atom": {"moment_muB": {"r²SCAN+rVV10": 4.0, "rev-vdW-DF2": 4.0, "PBEsol": 4.0, "HSE06+D3(BJ)": 4.0}}, "notes_on_the_results": {"doubts": ["The search in r²SCAN+rVV10 ended with a site or path that DFT hadn't converged and that might change a barrier.", "The search in r²SCAN+rVV10 and PBEsol stopped at its limit of paths or time, with rival routes untraced, so a barrier may be too high, and the direction that is called the easiest is only the easiest that was found.", "The search met a structure in which the atom has gone beneath the surface, or displaced or reacted with its atoms, and which is 0.84 eV lower in r²SCAN+rVV10. So any barriers are those of a metastable adatom, and the barrier to that structure, which wasn't calculated, may be lower.", "In r²SCAN+rVV10 a path between sites that is lower than the hop leads down into a rearranged structure, on the corrected potential. It wasn't counted as a hop, so the atom may well sink or react before it hops, and no rates are given.", "At the other site 1 an atom far from the adatom has moved by 0.9 Å, so its energy probably depends on the cell's size.", "At the rearranged structure an atom far from the adatom has moved by 0.9 Å, so its energy probably depends on the cell's size.", "In r²SCAN+rVV10 and HSE06+D3(BJ) the spin differs between a site and its saddle. The barrier assumes that it changes freely, and a crossing of the two states elsewhere on the path could lie higher."]}, "run_times": ["r²SCAN+rVV10 relaxation of a clean slab (72 atoms): 146 s on 16 vCPUs (AMD EPYC).", "search for sites and paths on the learned potential PET-OMat-S v1.0.0 (73 atoms): 2,101 s on 8 vCPUs (AMD EPYC).", "r²SCAN+rVV10 single points that steer the search in the DFT code, 118 runs (73 atoms): 14 to 51 s each on one H100.", "search for sites and paths on the learned potential PET-OMat-S v1.0.0, corrected to the DFT points so far, 20 runs (73 atoms): 1,745 to 12,504 s each on 16 vCPUs (AMD EPYC, Intel Xeon).", "r²SCAN+rVV10 points that settle a minimum, and its search for lower states, in the DFT code, 15 runs (73 atoms): 38 to 135 s each on one H100.", "r²SCAN+rVV10 points that settle a saddle, and its search for lower states, in the DFT code, 37 runs (73 atoms): 36 to 393 s each on one H100.", "r²SCAN+rVV10 single point of a clean slab, with the search for lower states, in the DFT code (72 atoms): 133 s on 16 vCPUs (AMD EPYC).", "r²SCAN+rVV10 states of a free atom in the DFT code (1 atoms): 74 s on 8 vCPUs (AMD EPYC).", "r²SCAN+rVV10 single point of a clean slab, for its band edges, in the DFT code (72 atoms): 8 s on one H100.", "r²SCAN+rVV10 single points for the adatom's vibrations in the DFT code, 3 runs (73 atoms): 38 to 63 s each on one H100.", "rev-vdW-DF2 relaxation of a clean slab, 2 runs (72 atoms): 37 to 147 s each on 16 vCPUs (AMD EPYC).", "rev-vdW-DF2 single point of a clean slab, with the search for lower states, in the DFT code (72 atoms): 95 s on 16 vCPUs (AMD EPYC).", "rev-vdW-DF2 states of a free atom in the DFT code (1 atoms): 270 s on 8 vCPUs (AMD EPYC).", "rev-vdW-DF2 points that settle a minimum, and its search for lower states, in the DFT code, 3 runs (73 atoms): 31 to 94 s each on one H100.", "rev-vdW-DF2 points that settle a saddle, and its search for lower states, in the DFT code, 3 runs (73 atoms): 44 to 90 s each on one H100.", "rev-vdW-DF2 single points that steer the search in the DFT code, 12 runs (73 atoms): 17 to 30 s each on one H100.", "PBEsol relaxation of a clean slab, 2 runs (72 atoms): 24 to 127 s each on 16 vCPUs (AMD EPYC).", "PBEsol single point of a clean slab, with the search for lower states, in the DFT code (72 atoms): 81 s on 16 vCPUs (AMD EPYC).", "PBEsol states of a free atom in the DFT code (1 atoms): 42 s on 8 vCPUs (AMD EPYC).", "PBEsol points that settle a minimum, and its search for lower states, in the DFT code, 3 runs (73 atoms): 42 to 56 s each on one H100.", "PBEsol points that settle a saddle, and its search for lower states, in the DFT code, 3 runs (73 atoms): 41 to 66 s each on one H100.", "PBEsol single points that steer the search in the DFT code, 12 runs (73 atoms): 15 to 27 s each on one H100.", "HSE06+D3(BJ) single point of a clean slab, with the search for lower states, in the DFT code (72 atoms): 41 s on one H200.", "HSE06+D3(BJ) states of a free atom in the DFT code (1 atoms): 283 s on 8 vCPUs (Intel Xeon).", "HSE06+D3(BJ) single point of a clean slab, for its band edges, in the DFT code (72 atoms): 12 s on one H200.", "HSE06+D3(BJ) single points, with the search for lower states, in the DFT code (73 atoms): 258 s on one H100."]}